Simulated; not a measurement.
{"formula": "InAl2CrS6", "space_group": "C2/c", "property": "orbital make-up of the electronic states", "method": {"name": "r²SCAN, with Löwdin's projections of the states", "program": "our DFT code", "known_error": "In our tests on 61 crystals, our DFT code and VASP agreed within 0.05 eV on a centre and 1 point on a share nine times in ten, but another choice of orbitals often changes a share by 10 to 60% of itself, and typically moves a centre by 0.1 eV, or by 0.3 for an early metal's d and 0.7 for a metal's p."}, "notes": ["Our DFT code projects the states on free atoms' orbitals, made orthogonal by Löwdin's method, and our own script averages over energy, so counts and shares are approximate.", "A shell's centre is the mean energy of the middle 80% of its filled states, over all its element's atoms, and its marks are the means around their 10% and 90% points. Its count includes its share of the bonds, so a formally empty shell has one too.", "Energies are from the valence-band top, and states are counted down to −17 eV. A shell may have gaps between its marks, so its centre is a mean and needn't be a level. Weight in a distant band can pull a mark far out, and the centre too.", "The shares of the highest filled and the lowest empty state are means over any states that are degenerate with them. Those within 0.3 eV can differ, since a flatter band nearby can outweigh that state.", "The rest of the states lies in shells that aren't named, such as most elements' outer s, or in no orbital, as between the atoms. Most metals' empty p shells aren't projected on, so their neighbours' counts and shares take in part of that weight.", "These states are calculated without spin–orbit coupling, which would split In 5p.", "The remaining notes are on the crystal's structure and ground state.", "r²SCAN can choose the wrong magnetic order, or give one to a crystal that really has none."], "caution": "The crystal's structure or ground state is in some doubt; see the notes after the results.", "structure": {"cell": {"a": 11.897, "b": 10.916, "c": 6.349, "beta": 101.59}, "sites": [["In", "4e", 0, 0.2294, 0.25], ["Al", "8f", 0.1922, 0.0933, 0.8007], ["Cr", "4e", 0, 0.5888, 0.25], ["S", "8f", 0.1096, 0.4198, 0.1169], ["S", "8f", 0.1253, 0.2649, 0.6251], ["S", "8f", 0.1334, 0.0753, 0.1112]], "relaxed_in": "r²SCAN", "starting_structure": "a calculated one from the Alexandria database"}, "values": {"filled_shells": {"In 5s": {"electrons_per_atom": 0.9, "centre_eV": -6.38, "lower_mark_eV": -13.1, "upper_mark_eV": -3.0}, "In 5p": {"electrons_per_atom": 1.5, "centre_eV": null, "lower_mark_eV": null, "upper_mark_eV": -2.0}, "Al 3p": {"electrons_per_atom": 1.6, "centre_eV": null, "lower_mark_eV": null, "upper_mark_eV": -2.0}, "Cr 3d": {"electrons_per_atom": 4.6, "centre_eV": -2.19, "lower_mark_eV": -4.9, "upper_mark_eV": -0.9}, "S 3p": {"electrons_per_atom": 4.7, "centre_eV": -2.66, "lower_mark_eV": -5.3, "upper_mark_eV": -0.7}}, "shares_within_0.3_eV_of_the_valence_band_top_percent": {"S 3p": 90, "Cr 3d": 5, "Al 3p": 1, "the rest": 3}, "shares_within_0.3_eV_of_the_conduction_band_bottom_percent": {"Cr 3d": 56, "S 3p": 24, "Al 3p": 5, "In 5s": 1, "the rest": 14}, "shares_of_the_highest_filled_state_percent": {"S 3p": 94, "Cr 3d": 3, "the rest": 2}, "shares_of_the_lowest_empty_state_percent": {"Cr 3d": 61, "S 3p": 16, "Al 3p": 6, "the rest": 17}, "other_spins_edge_below_the_valence_band_top_eV": 0.03, "other_spins_edge_above_the_conduction_band_bottom_eV": 0.43, "top_and_bottom_have_opposite_spins": false}, "ground_state": {"method": "r²SCAN", "program": "our DFT code", "energy_above_hull_meV_per_atom": 45, "magnetic_order": "ferromagnetic", "kind_of_order_is_decided_in_this_method": false}, "notes_on_the_results": {"notes": ["Part of In 5p lies far down, among the s bands, which pull its lower mark down to −13.1 eV, and can pull its centre too, which comes out at −6.37 eV, so neither is given as a value.", "Part of Al 3p lies far down, among the s bands, which pull its lower mark down to −13.0 eV, and can pull its centre too, which comes out at −6.63 eV, so neither is given as a value.", "The remaining notes are on the crystal's structure and ground state.", "The magnetic order is undecided, since the lowest states are too close to rank with confidence.", "The gap depends on the order: in r²SCAN and on the same k-points, another state, with opposed spins and no net moment, has a gap that is 0.07 eV wider.", "Without a U, the gap in r²SCAN of a compound with moments on an open d shell can be several times too narrow."]}, "run_times": {"this_property": ["Our DFT code, r²SCAN single point with density of states (20 atoms, 4×4×4 k-mesh, 441-point k-mesh for the density of states, spin-polarised): 79 s on 16 vCPUs (AMD EPYC)."]}}